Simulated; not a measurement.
{"formula": "Ba2HoCu3O7", "space_group": "Pmmm", "property": "Bader charges", "method": {"name": "r²SCAN, with Bader's analysis of the density", "program": "our DFT code", "known_error": "In our tests on ten compounds of lanthanides with 4f in the core, our DFT code's charge on the lanthanide was 0.03 to 0.08 e higher than VASP's, and no other element's differed by more."}, "notes": ["Sites are numbered by element in the order of the structure's list, and are given only where an element's atoms differ by 0.05 e or more.", "A Bader charge is not an oxidation state: in a salt it's usually smaller, and in an alloy it also counts how the atoms share the space.", "Our own script averages the atoms' charges, and gives any maximum of the density on a bond between two like atoms of a non-metal or metalloid to those atoms.", "Electrons between the atoms, as in an electride, count as an atom's unless the density has a maximum there.", "The remaining notes are on the crystal's structure and ground state.", "Ho is calculated as trivalent, with its 4f electrons held in the core, so their moment and levels are left out. Its PAW file is pslibrary's, regenerated with an added f projector that was set by agreement with VASP.", "Without a U, r²SCAN can turn an insulating oxide or halide with moments into a metal.", "r²SCAN can give a metal moments that are too large, or that the real one lacks, and can choose the wrong order."], "values": {"mean_charges_e": {"Ba": 1.55, "Ho": 2.21, "Cu": 1.12, "O": -1.24}, "charges_of_unlike_sites_e": {"Cu1": 1.08, "Cu2": 1.13, "O1": -1.16, "O2": -1.25, "O3": -1.26, "O4": -1.24}, "mean_basin_volumes_Å3": {"Ba": 21.7, "Ho": 12.4, "Cu": 10.3, "O": 12.0}}, "structure": {"cell": {"a": 3.811, "b": 3.863, "c": 11.622}, "sites": [["Ba", "2q", 0, 0, 0.3174], ["Ho", "1a", 0, 0, 0], ["Cu", "1h", 0.5, 0.5, 0.5], ["Cu", "2t", 0.5, 0.5, 0.1442], ["O", "1d", 0.5, 0, 0.5], ["O", "2r", 0, 0.5, 0.1207], ["O", "2s", 0.5, 0, 0.1211], ["O", "2t", 0.5, 0.5, 0.3408]], "relaxed_in": "r²SCAN", "starting_structure": "a calculated one from the Materials Project"}, "ground_state": {"method": "r²SCAN", "program": "our DFT code", "energy_above_hull_meV_per_atom": 11, "magnetic_order_without_4f_moments": "antiferromagnetic"}, "run_times": {"this_property": ["Our DFT code, r²SCAN single point with Bader charges (26 atoms, 243 k-points, spin-polarised): 60 s on 16 vCPUs (AMD EPYC)."]}}